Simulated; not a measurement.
{"formula": "WMo2S6", "space_group": "P-6m2", "property": "Pockels effect", "method": {"name": "r²SCAN perturbation theory for χ⁽²⁾, the Raman tensors and the Born charges, and r²SCAN+rVV10 finite displacements for the vibrations at Γ, in a clamped cell at 0 K and at low optical frequency", "program": "The DFT code, with our own scripts for combining those by Veithen, Gonze and Ghosez's formula", "known_error": "In our tests on three crystals whose gaps in r²SCAN are under 1.5 eV, CdSe's r was 0.9 times the measured one, GaAs's 1.4 times, and CuCl's had the wrong sign."}, "notes": ["r is in Voigt's notation, with x along a and z along c. Symmetry gives the entries that aren't listed, and all change sign in the inverted crystal.", "Each largest value is over all polarisations of the light and directions of the field. The field's sense, which isn't given, is the one that makes r positive, and its parts' signs follow that.", "A field E changes the refractive index n by −n³rE/2.", "The values leave out spin–orbit coupling."], "caution": "The crystal's structure or ground state is in some doubt; see the notes after the results.", "values": {"largest_r_pm_per_V": 0.09, "largest_n3r_pm_per_V": 4.4, "largest_n3r_over_the_permittivity_along_the_field_pm_per_V": 0.33, "of_the_largest_r": {"light_polarised": "along a", "field": "at θ = 90° from z and φ = 90° from x", "electrons_part_pm_per_V": 0.14, "ions_part_pm_per_V": -0.05, "clamped_permittivity_along_the_field": 13.8, "vibrations_that_give_most": [{"frequency_cm-1": 385, "part_pm_per_V": -0.07, "kinetic_energy": "60% on S and 40% on Mo"}, {"frequency_cm-1": 356, "part_pm_per_V": 0.02, "kinetic_energy": "74% on S and 26% on W"}]}, "of_the_largest_n3r_over_the_permittivity": {"light_polarised": "along a", "field": "at θ = 48° from z and φ = 90° from x", "refractive_index": 3.709, "r_pm_per_V": 0.06, "electrons_part_pm_per_V": 0.11, "ions_part_pm_per_V": -0.04, "clamped_permittivity_along_the_field": 9.93, "vibrations_that_give_most": [{"frequency_cm-1": 385, "part_pm_per_V": -0.05, "kinetic_energy": "60% on S and 40% on Mo"}, {"frequency_cm-1": 356, "part_pm_per_V": 0.01, "kinetic_energy": "74% on S and 26% on W"}]}, "r_pm_per_V": {"r22": 0.09}, "electrons_parts_pm_per_V": {"r22": 0.14}, "ions_parts_pm_per_V": {"r22": -0.05}, "refractive_indices_for_light_polarised": {"across c": 3.709, "along c": 2.225}}, "structure": {"cell": {"a": 3.171, "c": 19.269}, "sites": [["W", "1a", 0, 0, 0], ["Mo", "2h", "1/3", "2/3", 0.3234], ["S", "2g", 0, 0, 0.2427], ["S", "2g", 0, 0, 0.4042], ["S", "2h", "1/3", "2/3", 0.0811]], "relaxed_in": "r²SCAN+rVV10", "starting_structure": "a calculated one from the Alexandria database"}, "ground_state": {"method": "r²SCAN+rVV10", "program": "dft", "energy_above_hull_meV_per_atom": 8, "magnetic_order": "none"}, "notes_on_the_results": {"notes": ["The electrons' response keeps r²SCAN's own gap, which is about 1.2 eV on its k-mesh, though a mesh can miss the band edges. The cell is clamped, as above its acoustic resonances, so the part that a piezoelectric strain adds is left out.", "The product n³r is largest for about the same light and field as r.", "The remaining notes are on the crystal's structure and ground state.", "In a separate calculation of its elastic constants at 0 K, a strain lowered the structure's energy, so it came out mechanically unstable. These values are for it undistorted.", "At its size, the gap in r²SCAN+rVV10 is typically 20 to 40% too narrow, by our tests, and can be under half the real one."]}, "run_times": {"this_property": ["r²SCAN DFPT Raman tensors and χ⁽²⁾ with their ground state (9 atoms, 98 k-points, 288-point k-mesh for the density and further k-points of its own for the field's response): 2.9 min on 16 vCPUs (AMD EPYC).", "r²SCAN+rVV10 finite-difference Γ-point phonons with their ground state (9 atoms, 162 k-points): 26 s on 16 vCPUs (AMD EPYC).", "r²SCAN DFPT permittivity and Born charges with their ground state (9 atoms, 162 k-points, further k-points of its own for the field's response): 18 s on 16 vCPUs (AMD EPYC).", "Together these used 57 vCPU-minutes."]}}